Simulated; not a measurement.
{"formula": "TlTiWO5F", "space_group": "Ima2", "property": "Bader charges", "method": {"name": "r²SCAN, with Bader's analysis of the density", "program": "our DFT code", "known_error": "In our tests on over 100 crystals, our DFT code's and VASP's mean charges of an element differed by 0.01 e in the median, and by about 0.3 e at most, in perchlorates, where our DFT code's match a calculation with all the electrons."}, "notes": ["Sites are numbered by element in the order of the structure's list, and are given only where an element's atoms differ by 0.05 e or more.", "A Bader charge is not an oxidation state: in a salt it's usually smaller, and in an alloy it also counts how the atoms share the space.", "Our own script averages the atoms' charges, and gives any maximum of the density on a bond between two like atoms of a non-metal or metalloid to those atoms.", "The values leave out spin–orbit coupling.", "The remaining notes are on the crystal's structure and ground state.", "In a wide-gap oxide of Ti, V, Nb, Ta, Mo or W, the gap in r²SCAN is typically 0 to 15% below the measured edge of absorption, by our tests."], "structure": {"cell": {"a": 7.243, "b": 10.176, "c": 7.394}, "sites": [["Tl", "4b", 0.25, 0.1402, 0], ["Ti", "4b", 0.25, 0.7309, 0.358], ["W", "4a", 0, 0, 0.5907], ["O", "4b", 0.25, 0.064, 0.6171], ["O", "8c", 0.0634, 0.6218, 0.3005], ["O", "8c", 0.0658, 0.6269, 0.935], ["F", "4b", 0.25, 0.6815, 0.618]], "relaxed_in": "r²SCAN", "starting_structure": "a calculated one from the Materials Project"}, "values": {"mean_charges_e": {"Tl": 0.86, "Ti": 2.39, "W": 3.16, "O": -1.13, "F": -0.75}, "charges_of_unlike_sites_e": {"O1": -1.17, "O2": -1.15, "O3": -1.09}, "mean_basin_volumes_Å3": {"Tl": 33.7, "Ti": 6.9, "W": 8.8, "O": 14.4, "F": 14.4}}, "ground_state": {"method": "r²SCAN", "program": "our DFT code", "energy_above_hull_meV_per_atom": 22, "magnetic_order": "none"}, "run_times": {"this_property": ["Our DFT code, r²SCAN single point with Bader charges (18 atoms, 5×5×5 k-mesh): 51 s on 4 vCPUs (Intel Xeon)."]}}